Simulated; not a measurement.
{"material": "amorphous Be₀.₆Sr₀.₄O₁ on monolayer MoTe₂", "family": "amorphous insulators on monolayer channels", "design": {"channel": "MoTe2", "host": "Be", "guest": "Sr", "share": 0.4, "nitrogen": 0}, "what": "one periodic stack of amorphous Be₀.₆Sr₀.₄O₁ and monolayer MoTe₂, with two interfaces", "formula": "Be51Mo12Sr34H8O89Te24", "method": "A stack is periodic, with one perfect trigonal prismatic sheet of 12 formula units between the two faces of a film of the insulator. The film was melted and quenched alone by the learned potential PET-MAD, with every mass set to 25 u, and four hydrogens on each face, which extra anions balance (two H₂O in an oxide). Restraints kept it within 21 Å, the anions apart, and each hydrogen on an anion near its face. That potential, with D3's dispersion, laid the sheet on the film and set the stack's height. Then r²SCAN+rVV10 relaxed its atoms for up to about eight steps at Γ, and r²SCAN at one other k-point lined up the sheet and the film's middle by the potentials at their atoms. The insulator's edges are medians over 6 cells of the glass alone, which PET-MAD quenched and r²SCAN relaxed. They are from PBE0 with 1/ε∞ of exact exchange, in one snapshot of PET-MAD's zero-point and 300 K vibrations. The sheet is cut from the 2H crystal, as r²SCAN+rVV10 relaxes that. Its edges are the free sheet's in HSE06, each moved as spin–orbit coupling moves r²SCAN's. The code is our DFT code, but for the crystal, the spin–orbit shifts and the glass's ε∞, which are VASP's.", "check_against_measurements": {"summary": "This method failed its check, against 20 barriers for holes by photoemission on MoS₂ and WS₂ of one or more layers. A change of insulator was 1.31 eV off (root mean square), where 0.5 was allowed and predicting no change gives 1.28. The values were 1.0 eV off, and the worst, one each of TiO₂ and ZnO, 2.5 eV. Three changes of channel on silica were 0.95 eV off, against 0.57. Six conduction edges by internal photoemission were from 0.4 eV too low to 1.4 eV too high. These figures are from before hydrogen was tethered to the anions in the melt. The channel's gap, which the barrier for electrons subtracts, is unchecked, as are the density, the permittivity and the bonds.", "properties": {}}, "caveats": ["The barriers rest on the dipoles of the film's faces, which the potential and the assumed amount of hydrogen set, and the standard errors leave that out. The potential feels no long-range field, and nothing keeps a film unpolarised. So a stack's barriers are for the film's middle, between faces whose own can differ by 2 eV. An insulator that is grown on a sheet may meet it quite differently, and its screening of the sheet's gap isn't included.", "A stack has a gap if r²SCAN gives it over 0.3 eV at its one k-point. The others are averaged in, and the mean is unsound if they are the majority.", "By our own rule, a cell is partly crystallised if its cations' strongest Bragg peak is over half a perfect crystal's. Glassy ones have 0.15 to 0.4 of it, and some lie between.", "The hybrid's gaps of these glasses can miss those of real films by about 2 eV either way. Silica's is 9.9 eV against a measured 8.9 (Afanas'ev and Stesmans, 2000).", "The quick quench leaves defects in some films, such as molecules of water, or silicon with under four anions."], "this_stack": {"electron_barrier_ev": 2.899, "hole_barrier_ev": 1.932, "r2scan_gap_at_one_k_point_ev": 1.165}, "mean_of_all_stacks": {"electron_barrier_ev": 3.3, "hole_barrier_ev": 1.53, "percent_with_a_gap": 100.0}, "partly_crystallised": false, "strongest_bragg_peak_of_the_cations": 0.11, "closest_pair_across_without_hydrogen": {"atoms": "Te–Be", "angstrom": 2.87}, "hydrogens_on_no_anion": 0, "oxygens_with_two_or_more_hydrogens": 0, "quench_ps": 14.7, "structure_from_learned_potential": {"lattice_angstrom": [[12.271, 0.0, 0.0], [-6.135, 10.627, 0.0], [0.0, 0.0, 26.06]], "sites_fractional": [["Mo", 0.1612, 0.6708, 0.0595], ["Te", 0.8263, 0.3355, 0.9907], ["Te", 0.8262, 0.3374, 0.1284], ["Mo", 0.3257, 0.0023, 0.0587], ["Te", 0.9937, 0.6718, 0.9911], ["Te", 0.9937, 0.671, 0.1277], ["Mo", 0.1645, 0.1714, 0.0611], ["Te", 0.8279, 0.8406, 0.99], ["Te", 0.8278, 0.8371, 0.1285], ["Mo", 0.326, 0.5022, 0.0588], ["Te", 0.9999, 0.171, 0.9936], ["Te", 0.9955, 0.1712, 0.1299], ["Mo", 0.4899, 0.8339, 0.0603], ["Te", 0.1587, 0.5023, 0.9903], ["Te", 0.1606, 0.5037, 0.1282], ["Mo", 0.4931, 0.3395, 0.0575], ["Te", 0.1612, 0.0054, 0.9907], ["Te", 0.1605, 0.0026, 0.1288], ["Mo", 0.661, 0.6721, 0.0584], ["Te", 0.3258, 0.3361, 0.9895], ["Te", 0.3293, 0.3388, 0.129], ["Mo", 0.8284, 0.0045, 0.0607], ["Te", 0.4925, 0.67, 0.99], ["Te", 0.4918, 0.6676, 0.1277], ["Mo", 0.6591, 0.1708, 0.0596], ["Te", 0.3266, 0.836, 0.99], ["Te", 0.3256, 0.8374, 0.1291], ["Mo", 0.8262, 0.5032, 0.0588], ["Te", 0.4932, 0.1698, 0.9895], ["Te", 0.4908, 0.1733, 0.1255], ["Mo", 0.9941, 0.8396, 0.0593], ["Te", 0.6608, 0.5052, 0.9891], ["Te", 0.6601, 0.5042, 0.1268], ["Mo", 0.9936, 0.3369, 0.0602], ["Te", 0.6565, 0.9996, 0.9934], ["Te", 0.6587, 0.0034, 0.1287], ["O", 0.4008, 0.3608, 0.3138], ["Be", 0.8971, 0.188, 0.2861], ["Sr", 0.5615, 0.141, 0.7141], ["O", 0.6641, 0.5031, 0.2562], ["Sr", 0.7154, 0.3279, 0.5905], ["Be", 0.079, 0.134, 0.2695], ["O", 0.6017, 0.089, 0.6208], ["O", 0.117, 0.5471, 0.7408], ["O", 0.043, 0.2082, 0.4263], ["O", 0.6333, 0.2736, 0.7906], ["O", 0.419, 0.1498, 0.8397], ["Be", 0.314, 0.4787, 0.4774], ["O", 0.1484, 0.4059, 0.5975], ["Be", 0.4638, 0.0563, 0.8402], ["O", 0.5813, 0.6266, 0.3633], ["Be", 0.4955, 0.7, 0.4959], ["O", 0.015, 0.1183, 0.6399], ["Be", 0.3324, 0.1491, 0.6764], ["Be", 0.4277, 0.7775, 0.5537], ["Be", 0.0364, 0.6111, 0.7454], ["Be", 0.5525, 0.7346, 0.3562], ["O", 0.7511, 0.3101, 0.3227], ["O", 0.5185, 0.402, 0.8131], ["O", 0.9932, 0.3843, 0.3882], ["O", 0.6502, 0.658, 0.8301], ["Be", 0.3743, 0.866, 0.4978], ["Be", 0.8332, 0.4228, 0.6873], ["Sr", 0.9297, 0.099, 0.5051], ["Sr", 0.3664, 0.7509, 0.7552], ["O", 0.5802, 0.7392, 0.7334], ["Sr", 0.8496, 0.1633, 0.6157], ["O", 0.2649, 0.4369, 0.4221], ["O", 0.7718, 0.9427, 0.5719], ["Sr", 0.7984, 0.3942, 0.4077], ["O", 0.2519, 0.2205, 0.4591], ["Be", 0.2224, 0.3645, 0.5615], ["O", 0.9456, 0.8868, 0.6089], ["Sr", 0.5219, 0.56, 0.5938], ["Sr", 0.7408, 0.5049, 0.7792], ["O", 0.119, 0.7949, 0.6476], ["O", 0.7229, 0.7636, 0.6535], ["Sr", 0.615, 0.8936, 0.6519], ["Sr", 0.3836, 0.4288, 0.7376], ["O", 0.4503, 0.5554, 0.4932], ["O", 0.1104, 0.0912, 0.5505], ["O", 0.3207, 0.3336, 0.5792], ["Be", 0.0294, 0.0289, 0.6014], ["O", 0.184, 0.5651, 0.3253], ["Sr", 0.1107, 0.0495, 0.3987], ["O", 0.3068, 0.0174, 0.6952], ["Be", 0.6389, 0.8545, 0.7747], ["O", 0.893, 0.3595, 0.6589], ["O", 0.9377, 0.6193, 0.371], ["Be", 0.423, 0.3025, 0.5596], ["O", 0.6632, 0.8693, 0.365], ["Be", 0.5422, 0.9414, 0.8166], ["O", 0.9147, 0.5513, 0.7138], ["O", 0.0608, 0.7728, 0.2887], ["Sr", 0.8958, 0.9388, 0.7028], ["O", 0.9117, 0.574, 0.5751], ["Be", 0.7603, 0.7593, 0.7953], ["Be", 0.3534, 0.6829, 0.6375], ["O", 0.604, 0.3772, 0.4371], ["O", 0.2011, 0.0095, 0.3264], ["Be", 0.5199, 0.2751, 0.816], ["O", 0.4281, 0.5552, 0.8454], ["O", 0.5643, 0.0763, 0.3522], ["O", 0.2086, 0.4159, 0.7924], ["Be", 0.3025, 0.6835, 0.3109], ["O", 0.0909, 0.5426, 0.526], ["Sr", 0.8765, 0.6803, 0.6502], ["Sr", 0.5623, 0.2964, 0.2935], ["O", 0.2013, 0.3228, 0.6835], ["O", 0.8434, 0.1437, 0.8989], ["O", 0.5926, 0.5313, 0.6928], ["Sr", 0.1659, 0.5814, 0.4184], ["O", 0.0739, 0.9616, 0.8509], ["Sr", 0.7215, 0.5378, 0.5052], ["Be", 0.1792, 0.2972, 0.451], ["O", 0.2512, 0.9464, 0.234], ["Be", 0.2129, 0.0393, 0.2649], ["O", 0.8046, 0.0737, 0.6983], ["O", 0.7366, 0.7239, 0.553], ["O", 0.5617, 0.3836, 0.5633], ["O", 0.0672, 0.9029, 0.7271], ["O", 0.2276, 0.1345, 0.6397], ["O", 0.6924, 0.381, 0.681], ["Be", 0.1509, 0.1988, 0.6557], ["Be", 0.2426, 0.1695, 0.5809], ["Sr", 0.2407, 0.9946, 0.79], ["Be", 0.2244, 0.6781, 0.5319], ["O", 0.6341, 0.8121, 0.479], ["Sr", 0.4953, 0.1804, 0.4789], ["Sr", 0.5142, 0.5719, 0.2757], ["O", 0.2944, 0.6955, 0.5858], ["O", 0.1855, 0.3801, 0.5074], ["O", 0.3438, 0.1591, 0.5449], ["O", 0.8345, 0.4063, 0.5019], ["Sr", 0.096, 0.6732, 0.8658], ["O", 0.5123, 0.0897, 0.2388], ["O", 0.4752, 0.9276, 0.5446], ["Sr", 0.9675, 0.4919, 0.3024], ["Be", 0.6325, 0.6766, 0.6967], ["Be", 0.6724, 0.8157, 0.5384], ["Be", 0.2367, 0.431, 0.6445], ["O", 0.3863, 0.9509, 0.4516], ["O", 0.3456, 0.1689, 0.2499], ["Be", 0.5886, 0.056, 0.5628], ["Be", 0.2909, 0.5142, 0.8349], ["Sr", 0.5443, 0.9192, 0.2815], ["Be", 0.0609, 0.9081, 0.3038], ["O", 0.1798, 0.9818, 0.474], ["O", 0.9737, 0.3189, 0.2576], ["O", 0.3682, 0.7248, 0.4939], ["Be", 0.5328, 0.5197, 0.8355], ["O", 0.1435, 0.7795, 0.4214], ["Be", 0.1666, 0.514, 0.7875], ["O", 0.8731, 0.1738, 0.7896], ["Be", 0.5753, 0.3959, 0.6851], ["O", 0.6259, 0.9849, 0.7648], ["O", 0.9387, 0.2843, 0.5377], ["O", 0.6728, 0.1614, 0.5249], ["O", 0.8788, 0.4996, 0.856], ["O", 0.9472, 0.8454, 0.3465], ["O", 0.9057, 0.7067, 0.4603], ["Sr", 0.7826, 0.2599, 0.8454], ["O", 0.823, 0.1957, 0.4474], ["O", 0.0683, 0.7241, 0.7813], ["Be", 0.9724, 0.7318, 0.3361], ["Be", 0.5411, 0.6927, 0.8381], ["Sr", 0.3305, 0.9355, 0.3629], ["Be", 0.997, 0.707, 0.4204], ["Be", 0.2238, 0.8811, 0.4647], ["Sr", 0.623, 0.9888, 0.4295], ["Be", 0.3768, 0.068, 0.2314], ["O", 0.5398, 0.8108, 0.8251], ["Sr", 0.7538, 0.7549, 0.4147], ["O", 0.78, 0.893, 0.7901], ["O", 0.226, 0.8086, 0.5194], ["Be", 0.2229, 0.1121, 0.5006], ["O", 0.0642, 0.0025, 0.2585], ["Sr", 0.9256, 0.0486, 0.8468], ["Sr", 0.4547, 0.4265, 0.4044], ["O", 0.9824, 0.1376, 0.3062], ["Sr", 0.8224, 0.9234, 0.2978], ["Be", 0.8182, 0.2629, 0.5013], ["O", 0.757, 0.1034, 0.2928], ["O", 0.3467, 0.561, 0.6567], ["Be", 0.0769, 0.4028, 0.5394], ["Sr", 0.3295, 0.9176, 0.6117], ["Be", 0.9901, 0.7839, 0.7605], ["Be", 0.9473, 0.5112, 0.5312], ["O", 0.5314, 0.7482, 0.5661], ["Sr", 0.0097, 0.3011, 0.7226], ["Be", 0.7987, 0.8323, 0.5956], ["Sr", 0.0256, 0.8165, 0.5357], ["Sr", 0.1576, 0.3592, 0.3368], ["O", 0.5833, 0.0522, 0.863], ["Be", 0.7706, 0.075, 0.7539], ["O", 0.3001, 0.8001, 0.2889], ["Be", 0.3147, 0.2688, 0.2732], ["O", 0.4066, 0.938, 0.8055], ["O", 0.2298, 0.601, 0.8345], ["O", 0.6414, 0.7969, 0.2425], ["O", 0.4363, 0.7089, 0.3243], ["O", 0.4464, 0.2733, 0.6935], ["Be", 0.9518, 0.2639, 0.4184], ["Sr", 0.0806, 0.5734, 0.6315], ["O", 0.3973, 0.8021, 0.6688], ["Be", 0.1985, 0.8255, 0.2671], ["Be", 0.1585, 0.9022, 0.6861], ["O", 0.1924, 0.262, 0.2579], ["O", 0.8479, 0.7307, 0.7632], ["Be", 0.6941, 0.1661, 0.3247], ["H", 0.6677, 0.8026, 0.2074], ["H", 0.0467, 0.3237, 0.2414], ["H", 0.5752, 0.1216, 0.2125], ["H", 0.7349, 0.5506, 0.2349], ["H", 0.8279, 0.1388, 0.9349], ["H", 0.5941, 0.0262, 0.8966], ["H", 0.8354, 0.5014, 0.8866], ["H", 0.1085, 0.9798, 0.8851]]}, "structure_after_r2scan": {"lattice_angstrom": [[12.271, 0.0, 0.0], [-6.135, 10.627, 0.0], [0.0, 0.0, 26.06]], "sites_fractional": [["Mo", 0.145, 0.6278, 0.0613], ["Te", 0.797, 0.2963, 0.9903], ["Te", 0.7954, 0.2969, 0.1336], ["Mo", 0.2794, 0.9448, 0.0612], ["Te", 0.9647, 0.6312, 0.9987], ["Te", 0.9634, 0.629, 0.1248], ["Mo", 0.15, 0.1293, 0.064], ["Te", 0.7982, 0.7993, 0.9897], ["Te", 0.7987, 0.796, 0.1336], ["Mo", 0.2804, 0.4455, 0.0612], ["Te", 0.9696, 0.1297, 0.001], ["Te", 0.9665, 0.13, 0.1268], ["Mo", 0.4609, 0.8076, 0.062], ["Te", 0.1277, 0.4594, 0.9894], ["Te", 0.1305, 0.4622, 0.1337], ["Mo", 0.4638, 0.3144, 0.0595], ["Te", 0.1309, 0.9642, 0.9904], ["Te", 0.1305, 0.9597, 0.1353], ["Mo", 0.6463, 0.6303, 0.061], ["Te", 0.2945, 0.294, 0.9891], ["Te", 0.301, 0.2987, 0.1346], ["Mo", 0.7843, 0.9494, 0.0628], ["Te", 0.4626, 0.6274, 0.9982], ["Te", 0.4624, 0.6263, 0.1245], ["Mo", 0.6433, 0.1306, 0.0614], ["Te", 0.2964, 0.7944, 0.9895], ["Te", 0.2951, 0.7945, 0.134], ["Mo", 0.7817, 0.4488, 0.0611], ["Te", 0.4617, 0.1289, 0.9973], ["Te", 0.4588, 0.1311, 0.1215], ["Mo", 0.9644, 0.8124, 0.0616], ["Te", 0.6321, 0.4651, 0.9882], ["Te", 0.6297, 0.4629, 0.1329], ["Mo", 0.9631, 0.3099, 0.0624], ["Te", 0.6289, 0.9606, 0.9922], ["Te", 0.6286, 0.9642, 0.1331], ["O", 0.3869, 0.3674, 0.3219], ["Be", 0.9108, 0.2008, 0.2808], ["Sr", 0.5709, 0.1486, 0.7123], ["O", 0.6406, 0.4962, 0.2668], ["Sr", 0.7187, 0.3328, 0.5885], ["Be", 0.0959, 0.1508, 0.2641], ["O", 0.6103, 0.098, 0.6185], ["O", 0.1189, 0.5505, 0.7427], ["O", 0.0507, 0.2163, 0.4241], ["O", 0.6424, 0.278, 0.7913], ["O", 0.4223, 0.1544, 0.8368], ["Be", 0.3135, 0.4841, 0.4799], ["O", 0.1499, 0.409, 0.5986], ["Be", 0.4666, 0.0608, 0.8387], ["O", 0.5747, 0.6467, 0.3667], ["Be", 0.4984, 0.7063, 0.4944], ["O", 0.0188, 0.1219, 0.6407], ["Be", 0.3366, 0.1532, 0.6771], ["Be", 0.4315, 0.7843, 0.5529], ["Be", 0.0399, 0.6164, 0.7453], ["Be", 0.5619, 0.7657, 0.3623], ["O", 0.7688, 0.3288, 0.3188], ["O", 0.5263, 0.4075, 0.8124], ["O", 0.0107, 0.4008, 0.3857], ["O", 0.6556, 0.6633, 0.8308], ["Be", 0.3783, 0.8745, 0.4968], ["Be", 0.8366, 0.4287, 0.6866], ["Sr", 0.9341, 0.1089, 0.5025], ["Sr", 0.37, 0.7506, 0.7533], ["O", 0.5839, 0.7448, 0.734], ["Sr", 0.8568, 0.1706, 0.6155], ["O", 0.2676, 0.4451, 0.4242], ["O", 0.7784, 0.949, 0.5699], ["Sr", 0.8179, 0.4137, 0.4046], ["O", 0.26, 0.229, 0.4595], ["Be", 0.2235, 0.3662, 0.5629], ["O", 0.9495, 0.8906, 0.6083], ["Sr", 0.5254, 0.566, 0.592], ["Sr", 0.7486, 0.5101, 0.7801], ["O", 0.1224, 0.7982, 0.6486], ["O", 0.7251, 0.7693, 0.6526], ["Sr", 0.6201, 0.9006, 0.6496], ["Sr", 0.3874, 0.4343, 0.7377], ["O", 0.4513, 0.5602, 0.4949], ["O", 0.1133, 0.0985, 0.5506], ["O", 0.3248, 0.3381, 0.5797], ["Be", 0.0308, 0.033, 0.6008], ["O", 0.2124, 0.5725, 0.3196], ["Sr", 0.1241, 0.0616, 0.3961], ["O", 0.3108, 0.0209, 0.6955], ["Be", 0.6422, 0.8599, 0.7755], ["O", 0.896, 0.3642, 0.6585], ["O", 0.9531, 0.6352, 0.364], ["Be", 0.4247, 0.3061, 0.5577], ["O", 0.6886, 0.8929, 0.365], ["Be", 0.5425, 0.9426, 0.8178], ["O", 0.9183, 0.5567, 0.7135], ["O", 0.0824, 0.7953, 0.2829], ["Sr", 0.8981, 0.9438, 0.7025], ["O", 0.9136, 0.5799, 0.5732], ["Be", 0.7643, 0.7653, 0.7953], ["Be", 0.3564, 0.6912, 0.637], ["O", 0.6059, 0.3738, 0.4228], ["O", 0.2231, 0.0251, 0.3254], ["Be", 0.5265, 0.28, 0.8146], ["O", 0.4317, 0.5582, 0.8438], ["O", 0.5799, 0.0978, 0.3495], ["O", 0.21, 0.4189, 0.7933], ["Be", 0.3177, 0.7048, 0.3116], ["O", 0.0941, 0.548, 0.526], ["Sr", 0.8757, 0.6824, 0.6487], ["Sr", 0.5593, 0.3008, 0.3181], ["O", 0.2045, 0.3273, 0.6843], ["O", 0.8483, 0.1424, 0.9065], ["O", 0.5943, 0.5367, 0.6915], ["Sr", 0.194, 0.6012, 0.414], ["O", 0.076, 0.9624, 0.8507], ["Sr", 0.7295, 0.5465, 0.5023], ["Be", 0.1849, 0.3035, 0.4508], ["O", 0.2845, 0.9767, 0.232], ["Be", 0.2411, 0.0628, 0.2648], ["O", 0.8059, 0.0805, 0.699], ["O", 0.7416, 0.7282, 0.5515], ["O", 0.5646, 0.3876, 0.5565], ["O", 0.0704, 0.9099, 0.7268], ["O", 0.2323, 0.1392, 0.6401], ["O", 0.6964, 0.3882, 0.6796], ["Be", 0.1551, 0.2028, 0.6565], ["Be", 0.2459, 0.1732, 0.5813], ["Sr", 0.2434, 0.9949, 0.7894], ["Be", 0.2265, 0.6842, 0.531], ["O", 0.6372, 0.816, 0.4773], ["Sr", 0.5003, 0.1911, 0.4763], ["Sr", 0.5059, 0.5771, 0.2821], ["O", 0.2978, 0.7028, 0.5851], ["O", 0.1861, 0.3819, 0.5087], ["O", 0.3456, 0.1616, 0.5446], ["O", 0.8355, 0.4134, 0.4998], ["Sr", 0.1001, 0.6812, 0.8655], ["O", 0.5402, 0.1184, 0.2364], ["O", 0.478, 0.9338, 0.5437], ["Sr", 0.9896, 0.5034, 0.2996], ["Be", 0.6353, 0.6825, 0.6961], ["Be", 0.6768, 0.8217, 0.5367], ["Be", 0.2384, 0.4368, 0.6459], ["O", 0.391, 0.962, 0.4512], ["O", 0.3705, 0.1974, 0.2522], ["Be", 0.593, 0.0628, 0.5602], ["Be", 0.2933, 0.5172, 0.8354], ["Sr", 0.5553, 0.9416, 0.2791], ["Be", 0.0824, 0.9278, 0.2999], ["O", 0.1778, 0.9861, 0.4732], ["O", 0.9887, 0.3303, 0.2522], ["O", 0.372, 0.731, 0.493], ["Be", 0.5383, 0.5245, 0.8346], ["O", 0.1538, 0.7902, 0.4178], ["Be", 0.1662, 0.5161, 0.7898], ["O", 0.8769, 0.1784, 0.7911], ["Be", 0.5785, 0.4016, 0.6852], ["O", 0.6282, 0.9898, 0.7666], ["O", 0.9399, 0.2919, 0.5372], ["O", 0.6753, 0.1663, 0.5209], ["O", 0.8855, 0.5024, 0.8568], ["O", 0.9646, 0.8622, 0.3412], ["O", 0.9117, 0.7087, 0.4556], ["Sr", 0.7872, 0.2615, 0.8486], ["O", 0.8344, 0.2114, 0.4445], ["O", 0.0705, 0.7298, 0.781], ["Be", 0.9906, 0.7492, 0.3297], ["Be", 0.5451, 0.6963, 0.838], ["Sr", 0.3426, 0.9354, 0.3613], ["Be", 0.0073, 0.7169, 0.4153], ["Be", 0.2284, 0.8902, 0.4627], ["Sr", 0.6324, 0.0054, 0.4277], ["Be", 0.4087, 0.1035, 0.2298], ["O", 0.543, 0.8147, 0.8265], ["Sr", 0.7646, 0.7704, 0.4121], ["O", 0.7839, 0.8996, 0.791], ["O", 0.2286, 0.8148, 0.5175], ["Be", 0.2257, 0.1171, 0.5003], ["O", 0.0928, 0.0247, 0.2552], ["Sr", 0.9329, 0.0555, 0.8471], ["Sr", 0.4605, 0.4455, 0.4091], ["O", 0.9956, 0.1489, 0.3004], ["Sr", 0.832, 0.936, 0.2947], ["Be", 0.8224, 0.2719, 0.4988], ["O", 0.7703, 0.1185, 0.2884], ["O", 0.3462, 0.5687, 0.6584], ["Be", 0.0795, 0.4084, 0.539], ["Sr", 0.3321, 0.9245, 0.6107], ["Be", 0.9927, 0.7901, 0.7596], ["Be", 0.9504, 0.5164, 0.5295], ["O", 0.5362, 0.756, 0.5658], ["Sr", 0.0112, 0.306, 0.7228], ["Be", 0.8038, 0.8378, 0.5941], ["Sr", 0.0269, 0.8185, 0.5337], ["Sr", 0.1685, 0.3628, 0.337], ["O", 0.584, 0.0562, 0.8652], ["Be", 0.7731, 0.0793, 0.7552], ["O", 0.3118, 0.808, 0.2803], ["Be", 0.3256, 0.2869, 0.2741], ["O", 0.4064, 0.9365, 0.8075], ["O", 0.2294, 0.6014, 0.8372], ["O", 0.6309, 0.7973, 0.2477], ["O", 0.4405, 0.7653, 0.3452], ["O", 0.4509, 0.2779, 0.6945], ["Be", 0.964, 0.2781, 0.4159], ["Sr", 0.0828, 0.578, 0.6305], ["O", 0.4039, 0.8121, 0.668], ["Be", 0.2199, 0.8477, 0.2608], ["Be", 0.1623, 0.9078, 0.686], ["O", 0.2072, 0.2816, 0.2522], ["O", 0.85, 0.7358, 0.7622], ["Be", 0.7116, 0.1852, 0.3209], ["H", 0.6384, 0.7913, 0.2111], ["H", 0.0664, 0.3363, 0.2403], ["H", 0.6201, 0.1912, 0.2277], ["H", 0.7242, 0.536, 0.2529], ["H", 0.7684, 0.0767, 0.9193], ["H", 0.5673, 0.0182, 0.8988], ["H", 0.8442, 0.5066, 0.8878], ["H", 0.1141, 0.9846, 0.8843]]}, "definitions": "The barrier for holes is the channel's valence edge less the insulator's, and that for electrons is the insulator's conduction edge less the channel's. By our own rule, the glass's valence edge passes over one filled level for every 20 anions, which in oxides usually puts it 0.2 to 0.7 eV under the highest, and with nitrogen can put it further. Its conduction edge passes over up to as many empty levels that are spread over fewer than ten atoms.", "run_times": ["r²SCAN and HSE06 on the channel in our DFT code, 2 runs (3 to 12 atoms): 17 to 235 s each on 16 vCPUs (AMD EPYC, Intel Xeon).", "melt, quench and vibrations of the glass with PET-MAD, 6 runs (126 atoms): 2,627 to 2,854 s each on 4 vCPUs (AMD EPYC).", "r²SCAN relaxation of the glass in our DFT code, 6 runs (126 atoms): 88 to 241 s each on 16 vCPUs (AMD EPYC).", "levels of the glass in our DFT code, once with HSE06 and twice with dielectric-dependent PBE0, 6 runs (126 atoms): 231 to 379 s each on 16 vCPUs (AMD EPYC).", "melt and quench of the film with PET-MAD, 16 runs (182 atoms): 2,975 to 3,681 s each on 4 vCPUs (AMD EPYC).", "relaxation of the sheet on the film with PET-MAD and D3, 16 runs (218 atoms): 754 to 1,053 s each on 4 vCPUs (AMD EPYC).", "r²SCAN+rVV10 relaxation of the stack in our DFT code, 16 runs (218 atoms): 121 to 629 s each on 16 vCPUs (AMD EPYC, Intel Xeon)."]}